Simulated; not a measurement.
{"formula": "Ca3MgAg3", "space_group": "C2/m", "property": "orbital make-up of the electronic states", "method": {"name": "r²SCAN, with Löwdin's projections of the states", "program": "our DFT code", "known_error": "In our tests on 61 crystals, our DFT code and VASP agreed within 0.05 eV on a centre and 1 point on a share nine times in ten, but another choice of orbitals often changes a share by 10 to 60% of itself, and typically moves a centre by 0.1 eV, or by 0.3 for an early metal's d and 0.7 for a metal's p."}, "notes": ["Our DFT code projects the states on free atoms' orbitals, made orthogonal by Löwdin's method, and our own script averages over energy, so counts and shares are approximate.", "A shell's centre is the mean energy of the middle 80% of its filled states, over all its element's atoms, and its marks are the means around their 10% and 90% points. Its count includes its share of the bonds, so a formally empty shell has one too.", "Energies are from the Fermi level, and states are counted down to −12 eV. A shell may have gaps between its marks, so its centre is a mean and needn't be a level. Weight in a distant band can pull a mark far out, and the centre too.", "Densities of states are of both spins, and are converged to about 5%, except beside narrow peaks and in dips. Those at the Fermi level are averaged over about 0.1 eV, so beside a steep edge they take in its tail.", "The empty d shell of Ca is projected on for the shares, and not for the counts.", "The d shell of Ca is wide enough to take in part of the neighbours' states, so its weight at the Fermi level can be too high."], "caution": "Some of these results are doubtful; see the notes after them.", "values": {"filled_shells": {"Ag 4d": {"electrons_per_atom": 9.9, "centre_eV": -5.16, "lower_mark_eV": -5.7, "upper_mark_eV": -4.5}}, "states_at_the_fermi_level_per_eV_per_atom": 0.52, "mean_states_per_eV_per_atom_in_ranges_from_the_fermi_level": {"−1.5 to 0 eV": 0.39, "−0.3 to 0 eV": 0.48, "0 to 0.3 eV": 0.61, "0 to 1.5 eV": 0.75}, "shares_at_the_fermi_level_percent": {"Ca 3d": 41, "Ag 4d": 2, "the rest": 57}, "states_at_the_fermi_level_per_eV_per_atom_of_its_element": {"Ca 3d": 0.5, "Ag 4d": 0.025}}, "structure": {"cell": {"a": 11.844, "b": 4.406, "c": 15.095, "beta": 110.25}, "sites": [["Ca", "4i", 0.0124, 0, 0.3755], ["Ca", "4i", 0.1079, 0, 0.9233], ["Ca", "4i", 0.2381, 0, 0.2265], ["Mg", "4i", 0.2655, 0, 0.589], ["Ag", "4i", 0.3776, 0, 0.4526], ["Ag", "4i", 0.3917, 0, 0.9238], ["Ag", "4i", 0.4662, 0, 0.7663]], "relaxed_in": "r²SCAN", "starting_structure": "a calculated one from the Alexandria database"}, "ground_state": {"method": "r²SCAN", "program": "our DFT code", "energy_above_hull_meV_per_atom": 28, "magnetic_order": "none"}, "notes_on_the_results": {"notes": ["Within 1.5 eV of the Fermi level the density of states, per eV and atom and averaged over about 0.1 eV, is highest (0.96) at +1.25 eV. Within 1.5 eV of the Fermi level it is lowest (0.32) at the lower end of that range.", "The rest of the states lies in shells that aren't named, such as most elements' outer s, or in no orbital, as between the atoms. At the Fermi level it is so large that the named shells are a poor description. Most metals' empty p shells aren't projected on, so their neighbours' counts and shares take in part of that weight."]}, "run_times": {"this_property": ["Our DFT code, r²SCAN single point with density of states, 2 runs (14 atoms, 9×9×9 k-mesh, 16×16×16 k-mesh for the density of states): 3.9 to 4.2 min each on 16 vCPUs.", "Of these, the runs added for the analysis of the shells (methods run: r²SCAN) used 62 vCPU-minutes.", "Of these, the runs added for the analysis of the Fermi level (methods run: r²SCAN) used 67 vCPU-minutes.", "A calculation may also rest on runs that weren't added for it."]}}